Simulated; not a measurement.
{"formula": "TiTaW6", "space_group": "P4/mmm", "property": "relaxed structure and formation energy", "method": {"name": "r²SCAN", "program": "dft", "known_error": "On alloys and other crystals with few anions or none in our tests, it missed measured formation enthalpies by 0.05 eV per atom and volumes by 1.5% on average. Its competing phases and elements may have used any of our builds. Put on one zero, their energies agreed within 0.13 meV per atom in nine of ten, but about one magnetic run in fifty ended in another state."}, "notes": ["A learned potential took the relaxation's first steps, and DFT finished it. No distortion of lower symmetry was looked for, except any that an order of spins or orbitals brings, so the crystal may be unstable against one.", "The values with spin–orbit coupling rest on a further run, with no atom moved. All the others leave it out.", "The hull is built from a list of measured and predicted phases of these elements, in the same method. Most of those were relaxed by a learned potential and then loosely by DFT, which in a few left the potential's cell as it was.", "In our tests the cohesive energies of 22 transition metals missed by 0.4 eV per atom on average, and a compound carries its elements' errors in proportion.", "The states at the Fermi level are averaged over about 0.1 eV.", "A label such as W1 counts that element's sites, in the structure's order.", "The formation energy is relative to ω-Ti (lower in r²SCAN than its usual form), bcc Ta and bcc W.", "Our list of phases has no other structure of this formula, so none was compared."], "structure": {"cell": {"a": 4.492, "c": 6.359}, "sites": [["Ti", "1a", 0, 0, 0], ["Ta", "1d", 0.5, 0.5, 0.5], ["W", "1b", 0, 0, 0.5], ["W", "1c", 0.5, 0.5, 0], ["W", "4i", 0, 0.5, 0.2486]], "relaxed_in": "r²SCAN", "before_relaxation": {"source": "a calculated one from the Open Quantum Materials Database", "space_group": "P4/mmm", "cell": {"a": 4.51, "c": 6.383}, "sites": [["Ti", "1a", 0, 0, 0], ["Ta", "1d", 0.5, 0.5, 0.5], ["W", "1b", 0, 0, 0.5], ["W", "1c", 0.5, 0.5, 0], ["W", "4i", 0, 0.5, 0.248]]}}, "values": {"formation_energy_eV_per_atom": -0.07, "energy_above_hull_meV_per_atom": 28, "cohesive_energy_eV_per_atom": 7.63, "band_gap_eV": 0.0, "states_at_fermi_level_per_eV_per_atom": 0.53, "unenhanced_sommerfeld_coefficient_mJ_per_K2_per_mol_of_atoms": 1.24, "density_g_per_cm3": 17.24, "volume_Å3_per_atom": 16.04, "magnetic_order": "none", "formation_energy_with_spin_orbit_eV_per_atom": -0.063, "band_gap_with_spin_orbit_eV": 0.0, "states_at_fermi_level_with_spin_orbit_per_eV_per_atom": 0.52, "dimensions_of_bonding": 3, "is_polar": false, "nearest_neighbours_Å": {"Ti–W": 2.75, "W–W": 2.75, "Ta–W": 2.76}, "neighbours": {"Ti": "14 W (8 at 2.75 and 6 at 3.18 Å)", "Ta": "14 W (8 at 2.76 and 6 at 3.18 Å)", "W1": "8 W at 2.76 Å, 4 Ta at 3.18 Å and 2 Ti at 3.18 Å", "W2": "8 W at 2.75 Å, 4 Ti at 3.18 Å and 2 Ta at 3.18 Å", "W3": "2 Ti at 2.75 Å, 10 W (4 at 2.75 to 2.76 and 6 at 3.16 to 3.20 Å) and 2 Ta at 2.76 Å"}, "lowest_mixture_of_other_formulas": [{"formula": "TiW4", "space_group": "R-3m", "share_of_atoms": 0.625, "formation_energy_eV_per_atom": -0.085, "structure_is_from": "our own calculations"}, {"formula": "TaW2", "space_group": "I4/mmm", "share_of_atoms": 0.375, "formation_energy_eV_per_atom": -0.119, "structure_is_from": "OQMD"}], "energy_above_that_mixture_meV_per_atom": 28}, "notes_on_the_results": {"notes": ["The relaxed crystal is itself among the listed phases, one from OQMD.", "No lower state came from starting with parallel or opposed spins."]}, "run_times": {"relaxation_and_ground_state": ["The learned potential PET-MAD, first guess at the structure, which DFT may not use (8 atoms): 12 s on 4 vCPUs (AMD EPYC).", "r²SCAN single point, 18 runs: from 7 s (8 atoms, 256 k-points, light settings) to 21 s (16 atoms, 128 k-points, spin-polarised, light settings) on 4 vCPUs (AMD EPYC), summing to 4.0 min.", "r²SCAN single point (16 atoms, 128 k-points, spin-polarised, light settings): 14 s on 16 vCPUs (AMD EPYC).", "r²SCAN relaxation (8 atoms, 256 k-points, 5 steps): 14 s on 4 vCPUs (AMD EPYC).", "r²SCAN single point with band energies (8 atoms, 360 k-points, bands at 186 k-points): 16 s on 4 vCPUs (AMD EPYC).", "r²SCAN single point with density of states (8 atoms, 245 k-points, 1,960-point k-mesh for the density of states): 10 s on 4 vCPUs (AMD EPYC).", "r²SCAN+SOC single point with density of states (8 atoms, 245 k-points, 1,960-point k-mesh for the density of states): 23 s on 16 vCPUs (AMD EPYC).", "Together these used 29 vCPU-minutes."]}}